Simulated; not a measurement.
{"formula": "Cs2CeI4Br2", "space_group": "C2/m", "property": "phonon spectrum", "method": {"name": "harmonic phonons by finite displacements in r²SCAN+rVV10", "program": "Our DFT code for the forces and phonopy 4.13 for the interpolation, with our own scripts for the force constants and sums", "known_error": "In our tests of r²SCAN, 11 of 136 crystals with a measured structure had an imaginary mode, and in 7 crystals whose lowest mode was at 20i to 73i cm⁻¹, VASP's lay within 9 cm⁻¹ of it."}, "notes": ["The force constants are from frozen waves at 6 distinct wavevectors, on a superlattice that is at least 16 Å across.", "The LO–TO splitting is from Born charges and ε∞ found by perturbation theory in our DFT code with r²SCAN.", "The optical frequencies at Γ are without the shift of the longitudinal modes.", "The zone's boundary is listed only where a wave doubles the cell.", "The dispersion's lines are in the reciprocal axes of the conventional cell, and run from Γ up to the wave that doubles the primitive cell. A point with * is interpolated, which is least sure for the lowest branches, and can make a real mode imaginary. At ζ = 0 the longitudinal modes have their shift for that direction.", "A negative frequency is an imaginary one.", "Wavevectors q are in the reciprocal axes of the conventional cell.", "The values leave out spin–orbit coupling.", "The remaining notes are on the crystal's structure and ground state.", "r²SCAN leaves the 4f electron of trivalent Ce at the Fermi level, which can make an insulator a metal. A partly filled 4f shell has several states in r²SCAN, and a calculation can end in one that is up to 0.1 eV per atom above the lowest.", "With spin–orbit coupling a gap in r²SCAN+rVV10 is usually too narrow, so it needn't be nearer the real one than the gap without."], "caution": "Some of these results are doubtful; see the notes after them.", "values": {"has_imaginary_modes": true, "most_imaginary_frequency_cm-1": -15, "most_imaginary_at": "Γ", "highest_frequency_cm-1": 223, "optical_frequencies_at_gamma_cm-1": [-15, 29, 29, 30, 42, 42, 46, 47, 50, 52, 53, 56, 68, 70, 71, 72, 77, 78, 105, 118, 163, 163, 166, 208], "highest_longitudinal_frequency_at_gamma_cm-1": 223, "frequencies_at_zone_boundary_cm-1": {"q = (0, 0, 1/2)": [11, 21, 24, 30, 30, 33, 41, 42, 44, 44, 47, 52, 54, 54, 62, 64, 64, 66, 69, 74, 78, 109, 119, 160, 164, 172, 210], "q = (1/2, 1/2, 0)": [16, 22, 22, 33, 36, 39, 43, 43, 43, 46, 47, 50, 52, 54, 60, 64, 65, 65, 71, 72, 74, 112, 118, 160, 163, 169, 211], "q = (1/2, 1/2, 1/2)": [18, 23, 28, 30, 34, 36, 39, 40, 45, 48, 52, 52, 53, 57, 58, 60, 65, 66, 69, 74, 75, 113, 118, 164, 164, 167, 207], "q = (1, 0, 1/2)": [19, 20, 23, 23, 27, 35, 36, 44, 45, 47, 48, 49, 50, 56, 62, 65, 66, 67, 68, 75, 78, 110, 120, 158, 164, 170, 213], "q = (1, 0, 0)": [24, 31, 32, 37, 39, 39, 40, 41, 45, 45, 49, 49, 51, 57, 58, 62, 66, 67, 69, 69, 72, 104, 123, 164, 168, 168, 207]}, "dispersion_cm-1": {"(ζ, 0, 0)": {"ζ = 0": [-15, 0, 0, 0, 29, 29, 30, 42, 42, 46, 47, 51, 53, 56, 59, 68, 70, 71, 74, 77, 78, 105, 118, 163, 163, 166, 223], "ζ = 1/2*": [17, 20, 20, 27, 28, 35, 37, 42, 43, 45, 48, 51, 51, 57, 60, 64, 68, 70, 70, 73, 76, 104, 121, 164, 165, 167, 215], "ζ = 1": [24, 31, 32, 37, 39, 39, 40, 41, 45, 45, 49, 49, 51, 57, 58, 62, 66, 67, 69, 69, 72, 104, 123, 164, 168, 168, 207]}, "(0, ζ, 0)": {"ζ = 0": [-15, 0, 0, 0, 29, 29, 36, 42, 42, 46, 47, 50, 52, 56, 57, 68, 71, 72, 73, 77, 78, 105, 118, 163, 166, 177, 208], "ζ = 1/2*": [19, 22, 25, 33, 36, 38, 40, 42, 42, 46, 49, 50, 51, 55, 60, 64, 66, 69, 70, 71, 74, 112, 118, 160, 161, 176, 207], "ζ = 1": [24, 31, 32, 37, 39, 39, 40, 41, 45, 45, 49, 49, 51, 57, 58, 62, 66, 67, 69, 69, 72, 104, 123, 164, 168, 168, 207]}, "(0, 0, ζ)": {"ζ = 0": [-15, 0, 0, 0, 29, 29, 30, 42, 42, 46, 47, 52, 53, 54, 57, 68, 70, 71, 73, 77, 81, 105, 118, 163, 163, 175, 213], "ζ = 1/4*": [8, 8, 14, 26, 28, 32, 36, 40, 43, 44, 49, 51, 53, 55, 60, 66, 67, 69, 71, 75, 79, 107, 119, 161, 163, 174, 211], "ζ = 1/2": [11, 21, 24, 30, 30, 33, 41, 42, 44, 44, 47, 52, 54, 54, 62, 64, 64, 66, 69, 74, 78, 109, 119, 160, 164, 172, 210]}}, "density_of_states": {"bin_width_cm-1": 20, "percent_of_modes": [4, 21, 28, 24, 0, 7, 1, 0, 11, 0, 4, 0], "percent_imaginary": 0.2}, "mean_frequency_cm-1": null, "zero_point_energy_meV_per_atom": null, "vibrational_entropy_J_per_K_mol_atoms": null, "isochoric_heat_capacity_J_per_K_mol_atoms": null}, "structure": {"cell": {"a": 13.933, "b": 8.29, "c": 8.487, "beta": 127.98}, "sites": [["Cs", "4i", 0.2485, 0, 0.7732], ["Ce", "2a", 0, 0, 0], ["I", "8j", 0.0229, 0.2552, 0.2756], ["Br", "4i", 0.2492, 0, 0.2106]], "relaxed_in": "r²SCAN+rVV10", "starting_structure": "a calculated one, made by putting other elements into a structure from the Materials Project or the Crystallography Open Database and relaxing it with the learned potential PET-OMat"}, "ground_state": {"method": "r²SCAN+rVV10", "program": "our DFT code", "energy_above_hull_meV_per_atom": 7, "magnetic_order": "none"}, "notes_on_the_results": {"notes": ["There are imaginary modes at 1 of the 6 wavevectors that were calculated. The lowest calculated mode is 15i cm⁻¹ at Γ. It has 47% of its kinetic energy on I, 33% on Br and 20% on Cs. Br moves furthest. So the crystal would probably distort at 0 K, unless zero-point motion prevents it. Heat can make such a structure stable, which harmonic phonons can't show.", "The sums over the modes don't count as values, since they need every mode to be real. With every imaginary mode, which is 0.2% of all, taken as a real one of the same size, the sums over the zone give a mean frequency of 72 cm⁻¹, a zero-point energy of 13.4 meV per atom, and at 298 K an entropy of 56.8 and a heat capacity of 24.6 J/(K·mol of atoms). The lowest gap in the spectrum runs from 82 to 104 cm⁻¹.", "The remaining notes are on the crystal's structure and ground state.", "At its size, the gap in r²SCAN+rVV10 is typically 20 to 40% too narrow, by our tests, and can be under half the real one.", "Its Ce comes out tetravalent, with no moment, which is doubtful in a compound without N, O, F or Cl: in our tests Ce was trivalent in all 30 such compounds that had a gap and a measured structure, though most of their formulas ask for that. So the real crystal, if it exists, may have moments on Ce, and then a narrower gap or none, whatever the method's usual error."]}, "run_times": {"this_property": ["Our DFT code, r²SCAN+rVV10 single point, 76 runs: from 13 s (9 atoms, 192 k-points) to 1.8 min (18 atoms, 96 k-points) on 16 vCPUs, summing to 70 min.", "Our DFT code, r²SCAN DFPT permittivity and Born charges with their ground state (9 atoms, 4×4×4 k-mesh, 4×4×4 k-mesh for the field's response in a reduced basis, 6×6×6 k-mesh for the sum of the electric susceptibility): 2.0 min on 16 vCPUs (AMD EPYC).", "phonopy, phonon spectrum and thermal properties from given force constants (9 atoms): 2 s on 4 vCPUs (AMD EPYC).", "phonopy, phonon density of states from given force constants (9 atoms): 1 s on 4 vCPUs (AMD EPYC).", "phonopy, phonon dispersion from given force constants (9 atoms): 2 s on 4 vCPUs (AMD EPYC).", "Together these used 19 vCPU-hours."]}}